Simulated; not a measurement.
{"formula": "Na8Sb2Se", "space_group": "Immm", "property": "spin–orbit splittings at the band edges", "method": {"name": "r²SCAN with spin–orbit coupling", "program": "dft", "known_error": "In our tests on 11 semiconductors with no atom heavier than tellurium, r²SCAN's split-off energies were typically 5% under the measured ones (in Carrier and Wei, arXiv:cond-mat/0403409), while its gaps are usually too narrow, and its spin splittings have had only one test against measurement (Sakano et al., arXiv:1205.3005)."}, "notes": ["The bands, and so the gap, were made self-consistent with spin–orbit coupling, with no atom moved.", "The crystal has an inversion, which with time reversal keeps every level twofold, so no band's spins are split.", "Coordinates of k are in the reciprocal axes of the conventional cell.", "The remaining notes are on the crystal's structure and ground state.", "Without spin–orbit coupling, a narrow gap in r²SCAN+rVV10 of a compound of Sb, Te, Hg or Tl can be too wide as well as too narrow."], "values": {"r²SCAN_gap_without_the_coupling_eV": 0.86, "r²SCAN_gap_with_the_coupling_eV": 0.81, "valence_top_at": "zone-boundary point k = (0, 0, 1)", "conduction_bottom_at": "Γ", "valence_spin_splitting_meV": 0, "valence_spin_splitting_coefficient_α_eV_Å": 0, "conduction_spin_splitting_meV": 0, "conduction_spin_splitting_coefficient_α_eV_Å": 0}, "structure": {"cell": {"a": 5.249, "b": 6.93, "c": 15.88}, "sites": [["Na", "4g", 0, 0.2607, 0], ["Na", "4i", 0, 0, 0.1982], ["Na", "8l", 0, 0.2434, 0.3582], ["Sb", "4j", 0.5, 0, 0.3251], ["Se", "2b", 0, 0.5, 0.5]], "relaxed_in": "r²SCAN+rVV10", "starting_structure": "a calculated one from the Alexandria database"}, "ground_state": {"method": "r²SCAN+rVV10", "program": "dft", "energy_above_hull_meV_per_atom": 29, "magnetic_order": "none"}, "notes_on_the_results": {"notes": ["Without the coupling, neither edge is a threefold level that lies clear of the other bands, so no split-off energy is given."]}, "run_times": {"this_property": ["r²SCAN single point, 2 runs (11 atoms): 9 s (36 k-points) and 15 s (144 k-points) on 4 vCPUs (Intel Xeon).", "r²SCAN single point with band energies (11 atoms, 72 k-points, bands at 95 k-points): 11 s on 16 vCPUs (Intel Xeon).", "r²SCAN single point with band energies (11 atoms, 72 k-points, bands at 23 k-points): 8 s on 4 vCPUs (Intel Xeon).", "r²SCAN+SOC single point with band energies (11 atoms, 48 k-points, with a search for the band edges over many further k-points): 13 s on 16 vCPUs (Intel Xeon).", "Together these used 8.5 vCPU-minutes."]}}